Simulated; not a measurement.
{"formula": "Rb2MgHF3", "space_group": "Immm", "property": "spin–orbit splittings at the band edges", "method": {"name": "r²SCAN with spin–orbit coupling", "program": "dft", "known_error": "In our tests on 11 semiconductors with no atom heavier than tellurium, r²SCAN's split-off energies were typically 5% under the measured ones (in Carrier and Wei, arXiv:cond-mat/0403409), while its gaps are usually too narrow, and its spin splittings have had only one test against measurement (Sakano et al., arXiv:1205.3005)."}, "notes": ["The bands, and so the gap, were made self-consistent with spin–orbit coupling, with no atom moved.", "The crystal has an inversion, which with time reversal keeps every level twofold, so no band's spins are split.", "Coordinates of k are in the reciprocal axes of the conventional cell.", "The remaining notes are on the crystal's structure and ground state.", "The gap in r²SCAN is typically 20 to 30% too narrow, by our tests."], "values": {"r²SCAN_gap_without_the_coupling_eV": 5.25, "r²SCAN_gap_with_the_coupling_eV": 5.25, "valence_top_at": "near k = (0.51, 0, 0.31)", "conduction_bottom_at": "zone-boundary point k = (0, 0, 1)", "valence_spin_splitting_meV": 0, "valence_spin_splitting_coefficient_α_eV_Å": 0, "conduction_spin_splitting_meV": 0, "conduction_spin_splitting_coefficient_α_eV_Å": 0}, "structure": {"cell": {"a": 4.046, "b": 4.07, "c": 13.83}, "sites": [["Rb", "4i", 0, 0, 0.3507], ["Mg", "2a", 0, 0, 0], ["H", "2b", 0, 0.5, 0.5], ["F", "2d", 0.5, 0, 0.5], ["F", "4i", 0, 0, 0.1445]], "relaxed_in": "r²SCAN", "starting_structure": "a calculated one from the Alexandria database"}, "ground_state": {"method": "r²SCAN", "program": "dft", "energy_above_hull_meV_per_atom": 16, "magnetic_order": "none"}, "notes_on_the_results": {"notes": ["Without the coupling, neither edge is a threefold level that lies clear of the other bands, so no split-off energy is given."]}, "run_times": {"this_property": ["r²SCAN+SOC single point with band energies (7 atoms, 72 k-points, with a search for the band edges over many further k-points): 6 s on 16 vCPUs (Intel Xeon)."]}}